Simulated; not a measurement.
{"material": "amorphous Si₇₂B₁₄Mg₁₄ oxide", "family": "silicate glasses and oxynitrides", "design": {"base": "Si", "second": "B", "second_percent": 14, "third": "Mg", "third_percent": 14, "fourth": null, "fourth_percent": 0, "nitrogen": 0}, "nominal_atomic_percent": {"B": 5.02, "Mg": 5.02, "O": 64.16, "Si": 25.81}, "method": "One cell of this glass, which learned potentials quenched from the melt and DFT then relaxed. One cell's values scatter about the glass's. Springs kept the hot anions from pairing. So fast a quench leaves more disorder than a real glass has, and the composition may really crystallise or unmix. VASP then calculated the cells in r²SCAN+rVV10 at one k-point, without spin. A cell counts as relaxed if no force is over 0.15 eV/Å. A learned potential proposes how the ions follow a strain or a field, and directions in which it slides are pinned. That can leave one cell's modulus a fifth too high. The moduli are Voigt's averages, an upper bound. Neighbours are counted within 1.32 times the cation's usual distance to its three nearest anions, and their means are over the cations. The mean bond length averages each kind of bond's median. The formation energy is from the elements' crystals and molecules, whose runs had their own cutoff and k-meshes, with no correction. The electrons' responses are plain r²SCAN's. The spectrum is of independent electrons on a finer mesh, with the empty bands raised by HSE06's shift. Tauc's line is fitted where α is 30,000 to 200,000 per cm, and no gap is given where it ends well below the cells' lowest transitions. The index is at 633 nm, from ε∞ in a finite field, with that spectrum's dispersion.", "check_against_measurements": {"summary": "Against measurements on dense films and bulk glasses of oxides and oxynitrides, this method's mean error, and its root-mean-square error in a change, were: density 1% low and 5% (45 cases); Young's modulus 18% low and 21% (29 cases); index 1% high and 3% (34 cases); dielectric constant κ 3% low and 37% (76 cases); Tauc gap 13% low and 23% (31 cases, and 1 with no value). Over amorphous materials of all sorts, they were 1% high and 2% for 50 bond lengths, and 1% high and 13% for 53 coordination numbers. No formation energy or thermal conductivity was compared.", "properties": {"density": {"bar": "met", "least_change_taken_as_resolved": "12%"}, "Young's modulus": {"bar": "missed, with an error in a change of 21% (23% among films), against a bar of 11% and 64% for predicting no change", "least_change_taken_as_resolved": "26%"}, "refractive index": {"bar": "missed, with an error in a change of 4.1% among films, against a bar of 3.5% and 19% for predicting no change", "least_change_taken_as_resolved": "7%"}, "dielectric constant κ": {"bar": "missed, with an error in a change of 37% (45% among films), against a bar of 15% and 90% for predicting no change", "least_change_taken_as_resolved": "57%"}, "Tauc gap": {"bar": "missed, with an error in a change of 23%, against a bar of 9% and 39% for predicting no change", "least_change_taken_as_resolved": "26%"}, "mean bond length": {"bar": "missed, with an error in a change of 2.7% among films, against a bar of 2% and 22% for predicting no change", "least_change_taken_as_resolved": "4%"}, "mean coordination number": {"bar": "missed, with an error in a change of 13% (15% among films), against a bar of 10% and 69% for predicting no change", "least_change_taken_as_resolved": "17%"}}}, "atoms_in_the_cell": {"B": 6, "Mg": 5, "O": 66, "Si": 26}, "density_g_per_cm3": 2.454, "youngs_modulus_gpa": 68.291, "mean_coordination": 3.892, "mean_bond_length_angstrom": 1.648, "formation_energy_ev_per_atom": -2.906, "static_dielectric_constant": 4.81, "refractive_index": 1.527, "tauc_gap_ev": 7.158, "bulk_modulus_gpa": 35.28, "shear_modulus_gpa": 29.001, "electronic_dielectric_constant": 2.306, "hse06_gap_between_levels_at_gamma_ev": 5.796, "failures": [], "structure_from_the_learned_potential": {"cubic_cell_side_angstrom": 11.038, "positions_angstrom": {"B": [[7.657, 3.743, 4.347], [2.916, 6.39, 1.809], [8.376, 0.561, 6.285], [2.019, 1.062, 7.81], [3.518, 10.435, 7.509], [1.757, 2.044, 1.638]], "Mg": [[8.664, 8.981, 7.659], [0.384, 8.14, 9.37], [5.976, 10.102, 6.355], [4.453, 8.41, 9.295], [7.701, 7.182, 9.668]], "O": [[9.018, 3.564, 4.477], [7.506, 9.096, 9.325], [4.814, 1.429, 0.46], [0.792, 6.568, 7.836], [8.509, 6.833, 2.823], [0.143, 5.511, 0.724], [4.852, 3.107, 2.34], [2.763, 10.352, 6.332], [5.145, 10.074, 10.252], [1.162, 9.318, 1.575], [0.478, 2.904, 5.2], [2.356, 1.988, 6.878], [2.479, 8.027, 8.951], [0.816, 3.864, 7.613], [3.009, 0.308, 8.401], [1.631, 9.26, 4.222], [2.399, 2.34, 2.812], [8.654, 1.625, 7.121], [0.097, 4.402, 3.089], [6.472, 10.374, 4.046], [7.224, 4.533, 3.299], [0.711, 0.883, 8.17], [6.3, 8.16, 6.175], [2.422, 5.125, 1.885], [3.906, 6.695, 0.92], [4.24, 0.668, 3.44], [6.126, 6.951, 3.769], [10.854, 7.723, 3.194], [6.802, 3.059, 5.14], [4.944, 3.662, 6.994], [9.348, 2.504, 0.814], [4.569, 9.626, 7.716], [5.676, 6.837, 10.023], [8.855, 9.398, 3.583], [8.489, 7.067, 7.849], [9.861, 5.241, 6.654], [5.553, 1.016, 6.277], [4.209, 2.806, 4.785], [2.411, 7.353, 2.628], [4.965, 9.972, 1.849], [6.431, 6.042, 1.327], [3.43, 5.828, 7.829], [8.612, 4.953, 0.025], [9.512, 0.559, 9.398], [10.423, 4.941, 9.315], [10.278, 0.06, 1.221], [9.302, 7.499, 5.352], [8.643, 0.681, 4.956], [8.155, 0.741, 2.522], [10.485, 1.873, 3.062], [1.113, 3.057, 0.994], [9.781, 7.259, 10.333], [4.209, 9.243, 4.44], [2.596, 7.758, 6.199], [4.833, 4.339, 0.013], [6.893, 2.998, 0.636], [2.584, 4.438, 5.852], [10.52, 9.453, 8.176], [0.622, 10.197, 10.264], [1.781, 0.786, 1.088], [7.008, 10.894, 0.376], [7.365, 5.783, 5.79], [8.302, 2.906, 9.434], [4.758, 5.93, 5.624], [6.953, 0.676, 8.953], [7.904, 10.419, 6.732]], "Si": [[2.379, 7.057, 7.661], [8.349, 1.471, 8.697], [10.858, 10.826, 8.942], [5.38, 10.942, 0.621], [9.347, 7.859, 3.755], [2.811, 9.111, 5.313], [6.098, 6.808, 5.405], [8.041, 10.777, 3.789], [5.204, 5.941, 0.261], [7.07, 6.06, 2.81], [10.499, 3.206, 3.995], [0.934, 4.515, 1.719], [3.925, 2.237, 3.342], [6.789, 10.393, 9.861], [0.716, 10.646, 0.802], [3.979, 4.904, 6.572], [10.959, 5.151, 7.831], [1.563, 3.274, 6.316], [9.525, 1.316, 1.888], [4.956, 10.289, 3.45], [5.308, 2.983, 0.808], [8.724, 6.377, 6.421], [1.234, 8.409, 2.909], [10.021, 5.712, 10.668], [8.285, 3.348, 10.989], [5.426, 2.529, 5.864]]}}, "structure_relaxed_by_dft": {"cubic_cell_side_angstrom": 11.011, "positions_angstrom": {"B": [[7.629, 3.725, 4.336], [2.925, 6.377, 1.821], [8.361, 0.574, 6.264], [2.033, 1.061, 7.792], [3.528, 10.414, 7.511], [1.75, 2.031, 1.631]], "Mg": [[8.634, 8.941, 7.611], [0.372, 8.132, 9.354], [5.969, 10.073, 6.338], [4.438, 8.377, 9.278], [7.68, 7.174, 9.641]], "O": [[8.991, 3.553, 4.464], [7.478, 9.077, 9.276], [4.787, 1.425, 0.45], [0.782, 6.551, 7.824], [8.498, 6.797, 2.8], [0.161, 5.523, 0.73], [4.823, 3.108, 2.327], [2.75, 10.329, 6.342], [5.115, 10.045, 10.22], [1.165, 9.269, 1.55], [0.475, 2.896, 5.199], [2.372, 1.99, 6.862], [2.461, 8.03, 8.933], [0.826, 3.847, 7.62], [3.032, 0.322, 8.4], [1.62, 9.268, 4.206], [2.378, 2.32, 2.817], [8.631, 1.641, 7.1], [0.092, 4.384, 3.081], [6.461, 10.342, 4.044], [7.19, 4.512, 3.285], [0.719, 0.86, 8.122], [6.323, 8.142, 6.163], [2.429, 5.11, 1.903], [3.896, 6.687, 0.908], [4.249, 0.678, 3.437], [6.119, 6.941, 3.752], [10.845, 7.686, 3.185], [6.776, 3.04, 5.132], [4.932, 3.666, 6.989], [9.331, 2.494, 0.812], [4.576, 9.589, 7.699], [5.658, 6.825, 9.978], [8.844, 9.364, 3.567], [8.479, 7.027, 7.833], [9.843, 5.201, 6.635], [5.526, 1.005, 6.267], [4.186, 2.814, 4.783], [2.435, 7.342, 2.648], [4.949, 9.942, 1.848], [6.413, 6.022, 1.307], [3.428, 5.834, 7.824], [8.597, 4.946, 0.06], [9.489, 0.569, 9.375], [10.385, 4.942, 9.309], [10.25, 0.04, 1.212], [9.282, 7.459, 5.33], [8.634, 0.682, 4.933], [8.124, 0.731, 2.504], [10.465, 1.85, 3.057], [1.116, 3.052, 0.985], [9.746, 7.263, 10.327], [4.197, 9.226, 4.448], [2.566, 7.741, 6.178], [4.807, 4.33, 11.0], [6.869, 2.991, 0.641], [2.569, 4.45, 5.847], [10.477, 9.423, 8.14], [0.621, 10.168, 10.221], [1.777, 0.772, 1.082], [6.986, 10.868, 0.365], [7.346, 5.749, 5.767], [8.273, 2.917, 9.413], [4.743, 5.933, 5.61], [6.922, 0.691, 8.927], [7.889, 10.403, 6.713]], "Si": [[2.36, 7.051, 7.647], [8.325, 1.481, 8.678], [10.824, 10.797, 8.902], [5.354, 10.912, 0.616], [9.336, 7.824, 3.734], [2.79, 9.1, 5.307], [6.092, 6.793, 5.387], [8.028, 10.741, 3.774], [5.185, 5.928, 0.243], [7.053, 6.037, 2.79], [10.472, 3.186, 3.989], [0.942, 4.508, 1.718], [3.905, 2.242, 3.339], [6.759, 10.371, 9.82], [0.717, 10.604, 0.788], [3.969, 4.908, 6.563], [10.93, 5.131, 7.825], [1.563, 3.27, 6.309], [9.502, 1.3, 1.88], [4.945, 10.263, 3.449], [5.282, 2.979, 0.795], [8.707, 6.338, 6.402], [1.244, 8.387, 2.902], [9.994, 5.716, 10.666], [8.263, 3.345, 10.974], [5.401, 2.523, 5.861]]}}, "run_times": ["melt and quench on the learned potential PET-MAD-S 1.6 (with VASP's single points, to correct its pressure), 6 runs (98 to 103 atoms): 4,143 to 5,818 s each on 4 vCPUs (AMD EPYC).", "r²SCAN+rVV10 relaxation in VASP, 6 runs (98 to 103 atoms): 178 to 728 s each on 16 vCPUs (AMD EPYC, Intel Xeon).", "r²SCAN response to a field in VASP, 4 runs (98 to 103 atoms): 696 to 1,088 s each on 16 vCPUs (AMD EPYC, Intel Xeon).", "r²SCAN+rVV10 force constants in VASP, 4 runs (98 to 103 atoms): 374 to 666 s each on 16 vCPUs (Intel Xeon).", "r²SCAN+rVV10 elastic constants in VASP, 6 runs (98 to 103 atoms): 578 to 1,469 s each on 16 vCPUs (AMD EPYC, Intel Xeon).", "HSE06 levels in VASP, 4 runs (98 to 103 atoms): 99 to 149 s each on 16 vCPUs (AMD EPYC).", "r²SCAN optical spectrum in VASP, 4 runs (98 to 103 atoms): 390 to 648 s each on 16 vCPUs (AMD EPYC, Intel Xeon).", "r²SCAN response to a field in VASP (again, by damped steps, as the Born charges had missed their sum rule) (98 atoms): 1,240 s on 16 vCPUs (AMD EPYC)."]}